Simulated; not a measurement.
{"series": "Mg on In in InSb", "what_changes": "the dopant's concentration, and with it the shape of its ordered array", "about": "These values are gathered from the members' own records, and the series may have further members that aren't given here. A pair of members is compared in the methods that have both. The methods disagree on it if two put it in opposite orders, each by more than any stated margin, and it's otherwise too close to tell if one is within that margin. Signs are counted likewise. A percentage is null where the mean size is within the margin. Agreement between methods doesn't show that they're right.", "quantities": [{"quantity": "free electrons for each dopant, with holes negative", "methods_and_checks": ["Plane-wave PAW calculations in VASP 6.6.1 (our patched build) of ordered supercells with the undoped lattice, on r²SCAN's structures (with rVV10 in a layered host), with no spin–orbit coupling. Our own script unfolds their bands onto the host's."], "members": [{"member": "1.56% of the In sites (2.3×10²⁰ cm⁻³)", "r²SCAN": -1.0, "TASK": -1.0, "LAK": -1.0}, {"member": "3.12% of the In sites (4.5×10²⁰ cm⁻³)", "HSE06": -1.0, "r²SCAN": -1.0, "TASK": -1.0, "LAK": -1.0}, {"member": "6.25% of the In sites (9.0×10²⁰ cm⁻³)", "HSE06": -1.0, "r²SCAN": -1.0, "TASK": -1.0, "LAK": -1.0}], "agreement": {"margin": 0.15, "all methods": {"on_each_member's_sign": {"agree": 3, "disagree": 0}, "on_each_pair's_order": {"agree": 0, "disagree": 0, "too_close_to_tell": 3}}, "TASK against r²SCAN": {"on_each_member's_sign": {"agree": 3, "disagree": 0}, "on_each_pair's_order": {"agree": 0, "disagree": 0, "too_close_to_tell": 3}, "mean_difference": 0.0, "mean_absolute_difference_as_percent_of_the_mean_size": 0.0, "mean_absolute_difference_in_changes_between_members_as_percent_of_their_mean_size": null}, "LAK against r²SCAN": {"on_each_member's_sign": {"agree": 3, "disagree": 0}, "on_each_pair's_order": {"agree": 0, "disagree": 0, "too_close_to_tell": 3}, "mean_difference": 0.0, "mean_absolute_difference_as_percent_of_the_mean_size": 0.0, "mean_absolute_difference_in_changes_between_members_as_percent_of_their_mean_size": null}, "HSE06 against r²SCAN": {"on_each_member's_sign": {"agree": 2, "disagree": 0}, "on_each_pair's_order": {"agree": 0, "disagree": 0, "too_close_to_tell": 1}, "mean_difference": 0.0, "mean_absolute_difference_as_percent_of_the_mean_size": 0.0, "mean_absolute_difference_in_changes_between_members_as_percent_of_their_mean_size": null}}}, {"quantity": "the change in the gap between the host's band edges, at the undoped lattice, in eV", "methods_and_checks": ["Plane-wave PAW calculations in VASP 6.6.1 (our patched build) of ordered supercells with the undoped lattice, on r²SCAN's structures (with rVV10 in a layered host), with no spin–orbit coupling. Our own script unfolds their bands onto the host's. None of these functionals has the carriers' dynamical screening, which narrows a real doped crystal's gap, and only the hybrid has part of their exchange. The gap's narrowing by carriers missed our check: for Si in β-Ga₂O₃ and Zn in GaAs, HSE06 gave only about 12% of that inferred from measurements, and the meta-GGAs about 5%. For 11 isovalent dopants in tetrahedral hosts and In₂O₃, HSE06's change of gap, with the lattice free, always had the measured sign, and a median error of 0.02 eV, or 18% (15 to 34% in the meta-GGAs). It missed our check on the differences between one host's dopants. The array's shape matters. For 147 dopants in two shapes of cell, scaled to one concentration, r²SCAN's change of gap differed by a median of 0.012 eV (28% of it), and for one in ten by over 0.04 eV, or more than its own size. The edges are the host's own, at Γ and at Γ, and each is the mean of any states that the dopant splits, at one k-point of the cell. Its own states, a split-off one or another valley may lie further into the gap."], "members": [{"member": "1.56% of the In sites (2.3×10²⁰ cm⁻³)", "r²SCAN": 0.029, "TASK": 0.037, "LAK": 0.023}, {"member": "3.12% of the In sites (4.5×10²⁰ cm⁻³)", "HSE06": 0.047, "r²SCAN": 0.064, "TASK": 0.082, "LAK": 0.054}, {"member": "6.25% of the In sites (9.0×10²⁰ cm⁻³)", "HSE06": 0.119, "r²SCAN": 0.147, "TASK": 0.188, "LAK": 0.128}], "agreement": {"margin": 0.01, "all methods": {"on_each_member's_sign": {"agree": 3, "disagree": 0}, "on_each_pair's_order": {"agree": 3, "disagree": 0}}, "TASK against r²SCAN": {"on_each_member's_sign": {"agree": 3, "disagree": 0}, "on_each_pair's_order": {"agree": 3, "disagree": 0}, "mean_difference": 0.0223, "mean_absolute_difference_as_percent_of_the_mean_size": 27.9, "mean_absolute_difference_in_changes_between_members_as_percent_of_their_mean_size": 28.0}, "LAK against r²SCAN": {"on_each_member's_sign": {"agree": 3, "disagree": 0}, "on_each_pair's_order": {"agree": 3, "disagree": 0}, "mean_difference": -0.0117, "mean_absolute_difference_as_percent_of_the_mean_size": 14.6, "mean_absolute_difference_in_changes_between_members_as_percent_of_their_mean_size": 11.0}, "HSE06 against r²SCAN": {"on_each_member's_sign": {"agree": 2, "disagree": 0}, "on_each_pair's_order": {"agree": 1, "disagree": 0}, "mean_difference": -0.0225, "mean_absolute_difference_as_percent_of_the_mean_size": 21.3, "mean_absolute_difference_in_changes_between_members_as_percent_of_their_mean_size": 13.3}}}, {"quantity": "the change in the gap once the lattice is free, in eV", "methods_and_checks": ["Plane-wave PAW calculations in VASP 6.6.1 (our patched build) of ordered supercells with the undoped lattice, on r²SCAN's structures (with rVV10 in a layered host), with no spin–orbit coupling. Our own script unfolds their bands onto the host's. None of these functionals has the carriers' dynamical screening, which narrows a real doped crystal's gap, and only the hybrid has part of their exchange. The gap's narrowing by carriers missed our check: for Si in β-Ga₂O₃ and Zn in GaAs, HSE06 gave only about 12% of that inferred from measurements, and the meta-GGAs about 5%. For 11 isovalent dopants in tetrahedral hosts and In₂O₃, HSE06's change of gap, with the lattice free, always had the measured sign, and a median error of 0.02 eV, or 18% (15 to 34% in the meta-GGAs). It missed our check on the differences between one host's dopants. The array's shape matters. For 147 dopants in two shapes of cell, scaled to one concentration, r²SCAN's change of gap differed by a median of 0.012 eV (28% of it), and for one in ten by over 0.04 eV, or more than its own size. The edges are the host's own, at Γ and at Γ, and each is the mean of any states that the dopant splits, at one k-point of the cell. Its own states, a split-off one or another valley may lie further into the gap. To that is added the undoped host's change of gap, in r²SCAN, under the strain that would free the doped cell."], "members": [{"member": "1.56% of the In sites (2.3×10²⁰ cm⁻³)", "r²SCAN": 0.036, "TASK": 0.044, "LAK": 0.03}, {"member": "3.12% of the In sites (4.5×10²⁰ cm⁻³)", "HSE06": 0.06, "r²SCAN": 0.077, "TASK": 0.095, "LAK": 0.067}, {"member": "6.25% of the In sites (9.0×10²⁰ cm⁻³)", "HSE06": 0.144, "r²SCAN": 0.172, "TASK": 0.213, "LAK": 0.153}], "agreement": {"margin": 0.01, "all methods": {"on_each_member's_sign": {"agree": 3, "disagree": 0}, "on_each_pair's_order": {"agree": 3, "disagree": 0}}, "TASK against r²SCAN": {"on_each_member's_sign": {"agree": 3, "disagree": 0}, "on_each_pair's_order": {"agree": 3, "disagree": 0}, "mean_difference": 0.0223, "mean_absolute_difference_as_percent_of_the_mean_size": 23.5, "mean_absolute_difference_in_changes_between_members_as_percent_of_their_mean_size": 24.3}, "LAK against r²SCAN": {"on_each_member's_sign": {"agree": 3, "disagree": 0}, "on_each_pair's_order": {"agree": 3, "disagree": 0}, "mean_difference": -0.0117, "mean_absolute_difference_as_percent_of_the_mean_size": 12.3, "mean_absolute_difference_in_changes_between_members_as_percent_of_their_mean_size": 9.6}, "HSE06 against r²SCAN": {"on_each_member's_sign": {"agree": 2, "disagree": 0}, "on_each_pair's_order": {"agree": 1, "disagree": 0}, "mean_difference": -0.0225, "mean_absolute_difference_as_percent_of_the_mean_size": 18.1, "mean_absolute_difference_in_changes_between_members_as_percent_of_their_mean_size": 11.6}}}, {"quantity": "the Fermi level's depth into the valence band, in eV", "methods_and_checks": ["Plane-wave PAW calculations in VASP 6.6.1 (our patched build) of ordered supercells with the undoped lattice, on r²SCAN's structures (with rVV10 in a layered host), with no spin–orbit coupling. Our own script unfolds their bands onto the host's. The rise of the absorption edge, or of the Fermi level over the valence edge, missed our check: for 10 donors in oxides and GaN, HSE06's was always above the measured one, by a median of 0.24 eV, or 82%, and the meta-GGAs' by 0.23 to 0.29 eV. It had the right order in 39 of the 41 pairs of one lab's samples that differ by over 0.05 eV. Between two shapes of cell, for 120 donors and acceptors in r²SCAN, the dopant's effect on the Fermi level differed by a median of 0.006 eV (2% of its depth), and for one in ten by over 0.04 eV (9%). Its effect on the mass differed by under 4% of the mass for nine in ten."], "members": [{"member": "1.56% of the In sites (2.3×10²⁰ cm⁻³)", "r²SCAN": 0.125, "TASK": 0.131, "LAK": 0.123}, {"member": "3.12% of the In sites (4.5×10²⁰ cm⁻³)", "HSE06": 0.199, "r²SCAN": 0.193, "TASK": 0.203, "LAK": 0.192}, {"member": "6.25% of the In sites (9.0×10²⁰ cm⁻³)", "HSE06": 0.299, "r²SCAN": 0.288, "TASK": 0.303, "LAK": 0.287}], "agreement": {"margin": 0.03, "all methods": {"on_each_member's_sign": {"agree": 3, "disagree": 0}, "on_each_pair's_order": {"agree": 3, "disagree": 0}}, "TASK against r²SCAN": {"on_each_member's_sign": {"agree": 3, "disagree": 0}, "on_each_pair's_order": {"agree": 3, "disagree": 0}, "mean_difference": 0.0103, "mean_absolute_difference_as_percent_of_the_mean_size": 5.1, "mean_absolute_difference_in_changes_between_members_as_percent_of_their_mean_size": 5.5}, "LAK against r²SCAN": {"on_each_member's_sign": {"agree": 3, "disagree": 0}, "on_each_pair's_order": {"agree": 3, "disagree": 0}, "mean_difference": -0.00133, "mean_absolute_difference_as_percent_of_the_mean_size": 0.7, "mean_absolute_difference_in_changes_between_members_as_percent_of_their_mean_size": 0.6}, "HSE06 against r²SCAN": {"on_each_member's_sign": {"agree": 2, "disagree": 0}, "on_each_pair's_order": {"agree": 1, "disagree": 0}, "mean_difference": 0.0085, "mean_absolute_difference_as_percent_of_the_mean_size": 3.5, "mean_absolute_difference_in_changes_between_members_as_percent_of_their_mean_size": 5.3}}}, {"quantity": "the holes' optical mass, in free electron masses", "methods_and_checks": ["Plane-wave PAW calculations in VASP 6.6.1 (our patched build) of ordered supercells with the undoped lattice, on r²SCAN's structures (with rVV10 in a layered host), with no spin–orbit coupling. Our own script unfolds their bands onto the host's. The masses missed our check against measured plasma energies: for 10 pairs of host and dopant, HSE06's median error was 32%, and the meta-GGAs' 19 to 34%. In HSE06, Mo in In₂O₃ got no mass, and counts as a miss. P in Ge was within 1%, Sn in In₂O₃ about 10% too light, C in GaAs 45% too heavy, and Nb in SrTiO₃ 65% too light. Two labs' masses for Al in ZnO themselves differ by a factor of 1.8. Between two shapes of cell, for 120 donors and acceptors in r²SCAN, the dopant's effect on the Fermi level differed by a median of 0.006 eV (2% of its depth), and for one in ten by over 0.04 eV (9%). Its effect on the mass differed by under 4% of the mass for nine in ten."], "members": [{"member": "1.56% of the In sites (2.3×10²⁰ cm⁻³)", "r²SCAN": 0.361, "TASK": 0.35, "LAK": 0.368}, {"member": "3.12% of the In sites (4.5×10²⁰ cm⁻³)", "HSE06": 0.369, "r²SCAN": 0.378, "TASK": 0.366, "LAK": 0.382}, {"member": "6.25% of the In sites (9.0×10²⁰ cm⁻³)", "HSE06": 0.402, "r²SCAN": 0.414, "TASK": 0.403, "LAK": 0.419}], "agreement": {"margin": 0.03, "all methods": {"on_each_member's_sign": {"agree": 3, "disagree": 0}, "on_each_pair's_order": {"agree": 2, "disagree": 0, "too_close_to_tell": 1}}, "TASK against r²SCAN": {"on_each_member's_sign": {"agree": 3, "disagree": 0}, "on_each_pair's_order": {"agree": 2, "disagree": 0, "too_close_to_tell": 1}, "mean_difference": -0.0113, "mean_absolute_difference_as_percent_of_the_mean_size": 2.9, "mean_absolute_difference_in_changes_between_members_as_percent_of_their_mean_size": 1.9}, "LAK against r²SCAN": {"on_each_member's_sign": {"agree": 3, "disagree": 0}, "on_each_pair's_order": {"agree": 2, "disagree": 0, "too_close_to_tell": 1}, "mean_difference": 0.00533, "mean_absolute_difference_as_percent_of_the_mean_size": 1.4, "mean_absolute_difference_in_changes_between_members_as_percent_of_their_mean_size": 5.7}, "HSE06 against r²SCAN": {"on_each_member's_sign": {"agree": 2, "disagree": 0}, "on_each_pair's_order": {"agree": 1, "disagree": 0}, "mean_difference": -0.0105, "mean_absolute_difference_as_percent_of_the_mean_size": 2.7, "mean_absolute_difference_in_changes_between_members_as_percent_of_their_mean_size": 8.3}}}, {"quantity": "the holes' optical mass over that of the undoped host's rigid bands with as many, less one, in %", "methods_and_checks": ["Plane-wave PAW calculations in VASP 6.6.1 (our patched build) of ordered supercells with the undoped lattice, on r²SCAN's structures (with rVV10 in a layered host), with no spin–orbit coupling. Our own script unfolds their bands onto the host's. Between two shapes of cell, for 120 donors and acceptors in r²SCAN, the dopant's effect on the Fermi level differed by a median of 0.006 eV (2% of its depth), and for one in ten by over 0.04 eV (9%). Its effect on the mass differed by under 4% of the mass for nine in ten."], "members": [{"member": "1.56% of the In sites (2.3×10²⁰ cm⁻³)", "r²SCAN": 2.0, "TASK": 2.0, "LAK": 2.0}, {"member": "3.12% of the In sites (4.5×10²⁰ cm⁻³)", "HSE06": 2.0, "r²SCAN": 3.0, "TASK": 3.0, "LAK": 3.0}, {"member": "6.25% of the In sites (9.0×10²⁰ cm⁻³)", "HSE06": 4.0, "r²SCAN": 5.0, "TASK": 6.0, "LAK": 5.0}], "agreement": {"margin": 8.0, "all methods": {"on_each_member's_sign": {"agree": 0, "disagree": 0, "too_close_to_tell": 3}, "on_each_pair's_order": {"agree": 0, "disagree": 0, "too_close_to_tell": 3}}, "TASK against r²SCAN": {"on_each_member's_sign": {"agree": 0, "disagree": 0, "too_close_to_tell": 3}, "on_each_pair's_order": {"agree": 0, "disagree": 0, "too_close_to_tell": 3}, "mean_difference": 0.333, "mean_absolute_difference_as_percent_of_the_mean_size": null, "mean_absolute_difference_in_changes_between_members_as_percent_of_their_mean_size": null}, "LAK against r²SCAN": {"on_each_member's_sign": {"agree": 0, "disagree": 0, "too_close_to_tell": 3}, "on_each_pair's_order": {"agree": 0, "disagree": 0, "too_close_to_tell": 3}, "mean_difference": 0.0, "mean_absolute_difference_as_percent_of_the_mean_size": null, "mean_absolute_difference_in_changes_between_members_as_percent_of_their_mean_size": null}, "HSE06 against r²SCAN": {"on_each_member's_sign": {"agree": 0, "disagree": 0, "too_close_to_tell": 2}, "on_each_pair's_order": {"agree": 0, "disagree": 0, "too_close_to_tell": 1}, "mean_difference": -1.0, "mean_absolute_difference_as_percent_of_the_mean_size": null, "mean_absolute_difference_in_changes_between_members_as_percent_of_their_mean_size": null}}}, {"quantity": "the rise of the vertical absorption edge with holes, at the undoped lattice, in eV", "methods_and_checks": ["Plane-wave PAW calculations in VASP 6.6.1 (our patched build) of ordered supercells with the undoped lattice, on r²SCAN's structures (with rVV10 in a layered host), with no spin–orbit coupling. Our own script unfolds their bands onto the host's. None of these functionals has the carriers' dynamical screening, which narrows a real doped crystal's gap, and only the hybrid has part of their exchange. The rise of the absorption edge, or of the Fermi level over the valence edge, missed our check: for 10 donors in oxides and GaN, HSE06's was always above the measured one, by a median of 0.24 eV, or 82%, and the meta-GGAs' by 0.23 to 0.29 eV. It had the right order in 39 of the 41 pairs of one lab's samples that differ by over 0.05 eV."], "members": [{"member": "1.56% of the In sites (2.3×10²⁰ cm⁻³)", "r²SCAN": 0.273, "TASK": 0.286, "LAK": 0.26}, {"member": "3.12% of the In sites (4.5×10²⁰ cm⁻³)", "HSE06": 0.427, "r²SCAN": 0.442, "TASK": 0.468, "LAK": 0.421}, {"member": "6.25% of the In sites (9.0×10²⁰ cm⁻³)", "HSE06": 0.692, "r²SCAN": 0.713, "TASK": 0.766, "LAK": 0.678}], "agreement": {"margin": 0.03, "all methods": {"on_each_member's_sign": {"agree": 3, "disagree": 0}, "on_each_pair's_order": {"agree": 3, "disagree": 0}}, "TASK against r²SCAN": {"on_each_member's_sign": {"agree": 3, "disagree": 0}, "on_each_pair's_order": {"agree": 3, "disagree": 0}, "mean_difference": 0.0307, "mean_absolute_difference_as_percent_of_the_mean_size": 6.4, "mean_absolute_difference_in_changes_between_members_as_percent_of_their_mean_size": 9.1}, "LAK against r²SCAN": {"on_each_member's_sign": {"agree": 3, "disagree": 0}, "on_each_pair's_order": {"agree": 3, "disagree": 0}, "mean_difference": -0.023, "mean_absolute_difference_as_percent_of_the_mean_size": 4.8, "mean_absolute_difference_in_changes_between_members_as_percent_of_their_mean_size": 5.0}, "HSE06 against r²SCAN": {"on_each_member's_sign": {"agree": 2, "disagree": 0}, "on_each_pair's_order": {"agree": 1, "disagree": 0}, "mean_difference": -0.018, "mean_absolute_difference_as_percent_of_the_mean_size": 3.1, "mean_absolute_difference_in_changes_between_members_as_percent_of_their_mean_size": 2.2}}}, {"quantity": "the lattice's mean linear strain over the dopants' density, in Å³", "methods_and_checks": ["r²SCAN in VASP 6.6.1 (our patched build): the stress of an ordered supercell, relaxed at the undoped lattice, over the host's stiffness. Against measured lattices, for 17 dopants in Si, Ge, diamond, GaAs, GaSb and two oxides, the median error in the strain over the dopants' density was 0.25 Å³, or 9%, with every sign right, which passed our check. In those oxides, Nb's in SrTiO₃ was 1% too large, and Sn's in In₂O₃ 37% too small. It has no layered host."], "members": [{"member": "1.56% of the In sites (2.3×10²⁰ cm⁻³)", "r²SCAN": -1.75}, {"member": "3.12% of the In sites (4.5×10²⁰ cm⁻³)", "r²SCAN": -1.56}, {"member": "6.25% of the In sites (9.0×10²⁰ cm⁻³)", "r²SCAN": -1.52}]}]}